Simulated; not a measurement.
{"series": "SiHC(CH3)(NCH3)2* → Me-amd* + SiH* (Me-amd is N,N'-dimethylacetamidinate, C4H9N2), on the clean faces of conductors", "what_changes": "the face", "about": "These values are gathered from the members' own records, and the series may have further members that aren't given here. A pair of members is compared in the methods that have both. The methods disagree on it if two put it in opposite orders, each by more than any stated margin, and it's otherwise too close to tell if one is within that margin. Signs are counted likewise. A percentage is null where the mean size is within the margin. Agreement between methods doesn't show that they're right.", "quantities": [{"quantity": "the reaction's energy, in eV", "methods_and_checks": ["Plane-wave PAW DFT. rev-vdW-DF2 made the structures and vibrations, from starts that learned potentials proposed, and r²SCAN+rVV10, optB88-vdW and RPBE are single points on those structures. optB88-vdW is close kin to rev-vdW-DF2, so their agreement shows little, and RPBE has no dispersion, so it binds large fragments too weakly. A star marks what is adsorbed. Each fragment is alone in its cell on a clean face, where a film that grows is crowded and rough. Energies are electronic, with no zero-point energy unless they say so. Against 9 binding energies of H, O and small molecules on Ru, Rh and Ir, derived from measurements, the mean absolute error was 0.33 eV (29% of the mean size) in rev-vdW-DF2, 0.49 (43%) in r²SCAN+rVV10, 0.33 (29%) in optB88-vdW and 0.29 (25%) in RPBE. In rev-vdW-DF2, all of them were too strong. RPBE's error is mostly that of NH₃ and two alkanes, which it binds too weakly or not at all. In rev-vdW-DF2, 7 differences between them of over 0.2 eV (0.61 on average) were 25% off, and 100% had the right sign. So rev-vdW-DF2 missed our pass mark (0.2 eV and 25%, with differences under 50% off and 85% right in sign). Trends between faces are barely tested. No measured case had a halogen, a precursor or a large ligand, or was on Mo or a compound."], "members": [{"member": "Co(0001)", "note": "SiHC(CH3)(NCH3)2* changes the cell's moment by -2.0 μB in rev-vdW-DF2, but by -0.0 in r²SCAN+rVV10, so their magnetic states may differ.", "rev-vdW-DF2": -1.61, "r²SCAN+rVV10": -1.63, "optB88-vdW": -1.68, "RPBE": -1.93}, {"member": "Ni(111)", "rev-vdW-DF2": -1.52, "r²SCAN+rVV10": -1.5, "optB88-vdW": -1.58, "RPBE": -1.81}, {"member": "NiSi(010)", "rev-vdW-DF2": -1.0, "r²SCAN+rVV10": -1.1, "optB88-vdW": -0.99, "RPBE": -1.28}], "agreement": {"margin": 0.05, "all methods but RPBE": {"on_each_member's_sign": {"agree": 3, "disagree": 0}, "on_each_pair's_order": {"agree": 3, "disagree": 0}}, "all methods": {"on_each_member's_sign": {"agree": 3, "disagree": 0}, "on_each_pair's_order": {"agree": 3, "disagree": 0}}, "r²SCAN+rVV10 against rev-vdW-DF2": {"on_each_member's_sign": {"agree": 3, "disagree": 0}, "on_each_pair's_order": {"agree": 3, "disagree": 0}, "mean_difference": -0.0333, "mean_absolute_difference_as_percent_of_the_mean_size": 3.4, "mean_absolute_difference_in_changes_between_members_as_percent_of_their_mean_size": 19.7}, "optB88-vdW against rev-vdW-DF2": {"on_each_member's_sign": {"agree": 3, "disagree": 0}, "on_each_pair's_order": {"agree": 3, "disagree": 0}, "mean_difference": -0.04, "mean_absolute_difference_as_percent_of_the_mean_size": 3.4, "mean_absolute_difference_in_changes_between_members_as_percent_of_their_mean_size": 13.1}, "RPBE against rev-vdW-DF2": {"on_each_member's_sign": {"agree": 3, "disagree": 0}, "on_each_pair's_order": {"agree": 3, "disagree": 0}, "mean_difference": -0.297, "mean_absolute_difference_as_percent_of_the_mean_size": 21.5, "mean_absolute_difference_in_changes_between_members_as_percent_of_their_mean_size": 6.6}}}, {"quantity": "the barrier, as the rise from the reactants to the highest of them, the top and the products, in eV", "methods_and_checks": ["Plane-wave PAW DFT. rev-vdW-DF2 made the structures and vibrations, from starts that learned potentials proposed, and r²SCAN+rVV10, optB88-vdW and RPBE are single points on those structures. optB88-vdW is close kin to rev-vdW-DF2, so their agreement shows little, and RPBE has no dispersion, so it binds large fragments too weakly. A star marks what is adsorbed. Each fragment is alone in its cell on a clean face, where a film that grows is crowded and rough. Energies are electronic, with no zero-point energy unless they say so. Against 15 barriers of small molecules on Ru, Rh, Ir and NiAl, derived from measurements (three are those of functionals that match molecular beams, one of them RPBE), the mean absolute error was 0.41 eV (46% of the mean size) in rev-vdW-DF2, 0.50 (55%) in r²SCAN+rVV10, 0.35 (39%) in optB88-vdW and 0.16 (18%) in RPBE. On average rev-vdW-DF2 put the 7 from the gas 0.56 eV (77%) too low, the 5 splittings on the surface 0.29 eV (31%) too low and the 3 recombinations 0.28 eV (22%) too high. In rev-vdW-DF2, 29 differences between them of over 0.2 eV (0.87 on average) were 58% off, and 86% had the right sign. So rev-vdW-DF2 missed our pass mark (0.2 eV and 25%, with differences under 50% off and 85% right in sign). RPBE met it. Trends between faces are barely tested. No measured case had a halogen, a precursor or a large ligand, or was on Mo or a silicide."], "members": [{"member": "Co(0001)", "note": "SiHC(CH3)(NCH3)2* changes the cell's moment by -2.0 μB in rev-vdW-DF2, but by -0.0 in r²SCAN+rVV10, so their magnetic states may differ. On a rigid slab the saddle has no imaginary mode, so its lowest one is left out of the rates. The top changes the cell's moment by -2.3 μB in rev-vdW-DF2, but by -0.1 in r²SCAN+rVV10, so their magnetic states may differ.", "rev-vdW-DF2": 0.05, "r²SCAN+rVV10": 0.1, "optB88-vdW": 0.09, "RPBE": 0.15}, {"member": "Ni(111)", "rev-vdW-DF2": 0.01, "r²SCAN+rVV10": 0.04, "optB88-vdW": 0.02, "RPBE": 0.02}, {"member": "NiSi(010)", "rev-vdW-DF2": 0.33, "r²SCAN+rVV10": 0.39, "optB88-vdW": 0.33, "RPBE": 0.32}], "agreement": {"margin": 0.05, "all methods but RPBE": {"on_each_member's_sign": {"agree": 1, "disagree": 0, "too_close_to_tell": 2}, "on_each_pair's_order": {"agree": 2, "disagree": 0, "too_close_to_tell": 1}}, "all methods": {"on_each_member's_sign": {"agree": 1, "disagree": 0, "too_close_to_tell": 2}, "on_each_pair's_order": {"agree": 2, "disagree": 0, "too_close_to_tell": 1}}, "r²SCAN+rVV10 against rev-vdW-DF2": {"on_each_member's_sign": {"agree": 1, "disagree": 0, "too_close_to_tell": 2}, "on_each_pair's_order": {"agree": 2, "disagree": 0, "too_close_to_tell": 1}, "mean_difference": 0.0467, "mean_absolute_difference_as_percent_of_the_mean_size": 35.9, "mean_absolute_difference_in_changes_between_members_as_percent_of_their_mean_size": 9.4}, "optB88-vdW against rev-vdW-DF2": {"on_each_member's_sign": {"agree": 1, "disagree": 0, "too_close_to_tell": 2}, "on_each_pair's_order": {"agree": 2, "disagree": 0, "too_close_to_tell": 1}, "mean_difference": 0.0167, "mean_absolute_difference_as_percent_of_the_mean_size": 12.8, "mean_absolute_difference_in_changes_between_members_as_percent_of_their_mean_size": 12.5}, "RPBE against rev-vdW-DF2": {"on_each_member's_sign": {"agree": 1, "disagree": 0, "too_close_to_tell": 2}, "on_each_pair's_order": {"agree": 2, "disagree": 0, "too_close_to_tell": 1}, "mean_difference": 0.0333, "mean_absolute_difference_as_percent_of_the_mean_size": 30.8, "mean_absolute_difference_in_changes_between_members_as_percent_of_their_mean_size": 34.4}}}]}